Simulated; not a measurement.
{"title": "On Cu(111) with an adatom, one Cu atom takes 2 Cl and then 1 TMEDA", "sort": "ligands on a metal's adatom", "process": "A model of a step in thermal atomic layer etching. Materials and reagents are varied systematically, so this pair needn't be a known or workable etch.", "surface": "Cu(111) with an adatom. The reacting atom is the added Cu. It starts with 3 Cu as neighbours.", "notation": "Each energy is that of its equation's right side less the left, so it's negative where energy is released. What isn't in square brackets is a gas. TMEDA is tetramethylethylenediamine.", "series": [{"series": "On metals with an adatom, a metal atom takes 2 Cl and then 1 TMEDA", "what_changes": "the surface", "here": "Cu(111) with an adatom"}, {"series": "On a face-centred cubic metal's (111) face with an adatom, a metal atom takes 2 Cl and then 1 TMEDA", "what_changes": "the metal", "here": "Cu"}, {"series": "On Cu(111) with an adatom, one Cu atom takes 2 Cl and then 1 of a neutral base", "what_changes": "the ligand", "here": "TMEDA"}], "method": {"slab": "The slab was cut from the crystal at r²SCAN+rVV10's lattice, with 3 atomic layers, of which the lowest is held at the bulk's places. One further atom sits where the crystal would go on. For this record DFT relaxed all but the 25 held atoms of the slab's 76 (Cu₇₆), in a periodic cell of 12.59 by 12.59 Å at 60° (1.37 nm²) that is 25 Å high.", "dft": "Plane-wave PAW DFT in our DFT code, with a cutoff of 570 eV (around which the plane waves fade out), a 3×3 mesh of k-points centred on Γ, Gaussian smearing of 0.1 eV and a dipole correction. Each gas is one molecule in a box, at the same cutoff. Structures were converged on r²SCAN+rVV10's own forces, to 0.03 eV/Å unless a doubt says otherwise, by our optimiser, in which a learned potential only chooses the next point. Each energy is then a single point with a search for lower electronic states, magnetic ones included. The values in rev-vdW-DF2 and RPBE are such single points on r²SCAN+rVV10's structures, and not those methods' own minima or saddles. RPBE has no dispersion term, so can put a state that dispersion binds, as it does a large adsorbed molecule, far too high.", "search": "Each changed surface was searched with the potential PET-MAD-S 1.6, learned from r²SCAN without spin, with D3(BJ) added, in 144 relaxations from random starts, short hot dynamics and ligands placed anew. The lowest forms were then annealed and ranked again by a second learned potential, for further starts. Only forms in which every ligand is whole and bonded to the reacting atom, and no other metal atom has moved by over 1.6 Å, were counted. Each ligand also had to be no more than 0.3 Å further from the adatom than from the terrace. Molecules' shapes and spins were searched with the learned potential OrbMol-v2. DFT relaxed the lowest one or few of each, and its own lowest is given. A lower form may exist.", "crystal": "The bulk crystal is Cu in the space group Fm-3m, relaxed in r²SCAN+rVV10, with a 22×22×22 mesh of k-points."}, "known_errors": ["This sort of step hasn't been checked against measurements on surfaces.", "A search with twice the effort and another seed led DFT to a form of one of the changed surfaces over 0.1 eV lower in 11 of 46 repeated cases (by up to 1.33 eV). Those repeats were made without any deeper search. On halides, slabs with 1.5 to 2.1 times the atoms changed 12 cases' energies by 0.076 eV on average (2.1% of their mean size), and by at most 0.22. VASP, on the same structures and where it found the same total moments, changed 26 cases' energies by 0.035 eV on average (1.3% of their mean size), and by at most 0.18. A finer k-mesh changed 24 cases' energies by 0.007 eV on average (0.2% of their mean size), and by at most 0.08.", "Molecules and crystals passed our check of the changes between like cases, against measured or tabulated enthalpies, which include the vibrations that these energies lack. r²SCAN+rVV10's mean errors, with their shares of the enthalpies' mean size, were 0.17 eV (5%) for 19 sublimations of halides, 0.10 eV (9%) for 13 gaseous dimers and adducts, 0.31 eV (33%) for 9 gas reactions that each exchange two to four F for Cl (half of it from InF₃ alone) and 0.33 eV (35%) for 4 reactions that form gaseous acetylacetonates. In the first two groups its values mostly lie above the enthalpies. On r²SCAN+rVV10's structures the four shares were 4, 8, 50 and 52% in HSE06-D3(BJ); 11, 10, 39 and 46% in rev-vdW-DF2; 43, 42, 41 and 53% in RPBE; 4, 5, 35 and 24% in ωB97M-V.", "Energies are electronic ones, extrapolated to no smearing, with no zero-point, thermal or entropy terms and no spin–orbit coupling. They hold for this slab and coverage, and the slab's size wasn't varied for this case.", "These are differences between minima. No barrier was calculated, nor any decomposition of the ligands, and each gas is the one written molecule, though some would condense or form larger ones."], "values": [{"quantity": "energy of the whole removal from this site", "definition": "[the starting surface] + 2 HCl + TMEDA → [the surface without its Cu atom] + CuCl₂(TMEDA) + H₂", "eV": {"r²SCAN+rVV10": -1.49, "rev-vdW-DF2": -1.11, "RPBE": -0.68}, "agreement": "The 2 methods with dispersion agree on the sign, and span 0.38 eV, or 26% of r²SCAN+rVV10's value. RPBE, without dispersion, has the same sign as r²SCAN+rVV10."}, {"quantity": "energy of the whole removal from the bulk crystal", "definition": "[one Cu atom's share of the bulk crystal] + 2 HCl + TMEDA → CuCl₂(TMEDA) + H₂", "eV": {"r²SCAN+rVV10": -0.52, "rev-vdW-DF2": -0.29, "RPBE": 0.04}, "agreement": "The 2 methods with dispersion agree on the sign, and span 0.23 eV, or 44% of r²SCAN+rVV10's value. RPBE, without dispersion, has the opposite sign to r²SCAN+rVV10."}], "notes": ["DFT gave no minimum for the Cu atom with 2 Cl and 1 TMEDA on it. As it relaxed the proposed forms, a ligand was no longer bonded to the reacting atom. So the values that need it aren't given."], "states": {"about": "All of these are r²SCAN+rVV10's, unless a key names another method. An atom's number is its place in the cell, and a bonded neighbour is any atom within about 1.3 times the sum of the covalent radii. Atoms' moments are Hirshfeld's. Where a molecule has no bound empty level, its LUMO is a state of its box. A d band's centre is taken from 10 eV below the Fermi level to 5 eV above. The dipole is the whole cell's, and is positive where its positive end is on top. Numbers differ from state to state. Positions are those of the reacting atom, its ligands and their bonded neighbours, or of the atoms around a vacancy, with the vacuum along +z.", "each": [{"state": "the starting surface", "formula": "Cu₇₆", "bonded_neighbours_Å": {"Cu76": "Cu64 2.35, Cu68 2.35, Cu63 2.36"}, "bonds_that_tie_it_to_the_surface_Å": {"Cu76": [2.35, 2.35, 2.36]}, "bader_charges_e": {"Cu76": 0.03}, "work_function_eV": 4.63, "d_band_centres_from_the_fermi_level_eV": {"Cu76": -1.97}, "dipole_e_Å": 0.21, "positions_Å": "Cu63 7.53 4.35 10.07; Cu64 10.09 4.35 10.07; Cu68 8.81 6.57 10.07; Cu76 8.82 5.09 11.90"}, {"state": "the surface with 2 Cl on its Cu atom", "formula": "Cu₇₆Cl₂", "other_starts_relaxed_by_dft_lie_higher_by_eV": [0.05, 0.05, 0.05], "bonded_neighbours_Å": {"Cu76": "Cl77 2.14, Cl78 2.14, Cu65 2.48, Cu64 2.48"}, "bonds_that_tie_it_to_the_surface_Å": {"Cu76": [2.48, 2.48]}, "ligands'_bonds_to_metal_atoms_Å": ["Cl: Cl77–Cu69 2.35, Cl77–Cu76 2.14", "Cl: Cl78–Cu60 2.34, Cl78–Cu76 2.14"], "rise_from_its_starting_place_Å": 0.23, "bader_charges_e": {"Cu76": 0.55, "Cl77": -0.54, "Cl78": -0.54, "sum over the ligands": -1.08}, "work_function_eV": 4.95, "d_band_centres_from_the_fermi_level_eV": {"Cu76": -2.64}, "dipole_e_Å": -0.1}, {"state": "TMEDA", "formula": "C₆H₁₆N₂", "bader_charges_e": {"N6": -1.03}}, {"state": "the surface without its Cu atom", "formula": "Cu₇₅", "work_function_eV": 4.79, "dipole_e_Å": 0.0}, {"state": "CuCl₂(TMEDA)", "formula": "CuC₆H₁₆N₂Cl₂", "other_starts_relaxed_by_dft_lie_higher_by_eV": [0.0], "bonded_neighbours_Å": {"Cu1": "N9 2.10, N4 2.10, Cl2 2.19, Cl3 2.19"}, "bader_charges_e": {"Cu1": 0.95, "Cl2": -0.62, "Cl3": -0.62, "N4": -1.03, "N9": -1.03}, "moments_muB": {"molecule": 1.0, "Cu1": 0.55, "Cl2": 0.14, "Cl3": 0.14}, "homo_lumo_gap_eV": {"r²SCAN+rVV10": 1.46}, "positions_Å": "Cu1 9.12 8.09 8.55; Cl2 7.21 7.04 8.70; Cl3 10.33 6.44 7.78; N4 10.48 9.54 7.89; C5 10.43 9.56 6.41; C6 11.86 9.25 8.31; C7 10.02 10.83 8.45; C8 9.57 10.61 9.87; N9 8.52 9.59 9.90; C10 8.41 8.97 11.23; C11 7.21 10.17 9.54; H12 10.76 8.59 6.05; H13 9.41 9.74 6.09; H14 11.08 10.35 6.02; H15 12.54 10.03 7.93; H16 11.93 9.23 9.40; H17 12.14 8.28 7.93; H18 10.82 11.59 8.39; H19 9.19 11.18 7.84; H20 10.40 10.26 10.48; H21 9.22 11.55 10.32; H22 7.64 8.20 11.20; H23 8.16 9.72 11.99; H24 9.36 8.50 11.49; H25 7.26 10.63 8.55; H26 6.93 10.93 10.28; H27 6.47 9.38 9.51"}, {"state": "HCl", "formula": "HCl", "bonded_neighbours_Å": {"H1": "Cl2 1.28"}, "bader_charges_e": {"H1": 0.29, "Cl2": -0.29}}, {"state": "H₂", "formula": "H₂", "bonded_neighbours_Å": {"H1": "H2 0.74"}, "bader_charges_e": {"H1": 0.0, "H2": 0.0}}]}, "run_times": ["r²SCAN+rVV10 relaxation in our DFT code, with the learned potential PET-MAD choosing the steps, 7 runs (75 to 102 atoms): 133 to 729 s each on 16 vCPUs (AMD EPYC, Intel Xeon).", "r²SCAN+rVV10 single point in our DFT code, with a search for lower electronic states, 7 runs (75 to 102 atoms): 707 to 1,555 s each on 16 vCPUs (AMD EPYC, Intel Xeon).", "rev-vdW-DF2 single point in our DFT code, with a search for lower electronic states, 3 runs (75 to 78 atoms): 453 to 544 s each on 16 vCPUs (AMD EPYC, Intel Xeon).", "RPBE single point in our DFT code, with a search for lower electronic states, 3 runs (75 to 78 atoms): 317 to 427 s each on 16 vCPUs (AMD EPYC, Intel Xeon).", "search for low forms with the learned potential PET-MAD and D3(BJ), 4 runs (75 to 102 atoms): 956 to 2,475 s each on 16 vCPUs (AMD EPYC, Intel Xeon).", "anneals by molecular dynamics, and relaxations with a learned potential, and not DFT, 3 runs (75 to 102 atoms): 93 to 103 s each on one shared H100.", "search for a molecule's low forms with the learned potential OrbMol-v2, 4 runs (2 to 27 atoms): 9 to 70 s each on 8 vCPUs (AMD EPYC).", "r²SCAN+rVV10 relaxation of a molecule in our DFT code, with the learned potential OrbMol-v2 choosing the steps, 5 runs (2 to 27 atoms): 10 to 255 s each on 16 vCPUs (AMD EPYC).", "r²SCAN+rVV10 single point of a molecule in our DFT code, with a search for lower electronic states, 3 runs (2 to 24 atoms): 37 to 62 s each on 8 vCPUs (AMD EPYC).", "rev-vdW-DF2 single point of a molecule in our DFT code, with a search for lower electronic states, 3 runs (2 to 24 atoms): 16 to 32 s each on 8 vCPUs (AMD EPYC).", "RPBE single point of a molecule in our DFT code, with a search for lower electronic states, 3 runs (2 to 24 atoms): 8 to 18 s each on 8 vCPUs (AMD EPYC).", "r²SCAN+rVV10 single point of a molecule in our DFT code, with a search for lower electronic states, 2 runs (27 atoms): 119 to 145 s each on 16 vCPUs (AMD EPYC).", "rev-vdW-DF2 single point of a molecule in our DFT code, with a search for lower electronic states (27 atoms): 91 s on 16 vCPUs (AMD EPYC).", "RPBE single point of a molecule in our DFT code, with a search for lower electronic states (27 atoms): 82 s on 16 vCPUs (AMD EPYC).", "r²SCAN+rVV10 single point of the bulk crystal in our DFT code, with a search for lower electronic states (1 atoms): 5 s on 16 vCPUs (AMD EPYC).", "rev-vdW-DF2 single point of the bulk crystal in our DFT code, with a search for lower electronic states (1 atoms): 6 s on 16 vCPUs (AMD EPYC).", "RPBE single point of the bulk crystal in our DFT code, with a search for lower electronic states (1 atoms): 5 s on 16 vCPUs (AMD EPYC)."]}